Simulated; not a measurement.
{"formula": "Ca6Pd5In", "space_group": "Immm", "property": "electric field gradients and quadrupole couplings", "method": {"name": "r²SCAN", "program": "our DFT code", "known_error": "In our tests on 74 crystals, 83 quadrupole couplings of various elements lay typically 10% from the measured ones, and within 25% four times in five, though small ones can be far off."}, "notes": ["The gradients are for atoms at rest. Vzz is the tensor's principal value of largest size. A coupling is the size of eQVzz/h, for the isotope's tabulated quadrupole moment Q (Stone, IAEA, INDC(NDS)-0833, 2021). A site's number counts its element's sites in the structure's order.", "Spin–orbit coupling is left out, which can move the gradients at and beside In. In our tests it moved some heavy elements' by next to nothing, and Bi's in Bi₂Se₃ by over half."], "caution": "Some of these results are doubtful; see the notes after them.", "values": {"sites": {"Ca1": {"Vzz_1e21_V_per_m2": 0.17, "asymmetry": 0.38, "isotope": "43Ca", "quadrupole_coupling_size_MHz": 0.167, "highest_NQR_line_MHz": 0.035}, "Ca2": {"Vzz_1e21_V_per_m2": -0.34, "asymmetry": 0.13, "isotope": "43Ca", "quadrupole_coupling_size_MHz": 0.335, "highest_NQR_line_MHz": 0.072}, "Pd1": {"Vzz_1e21_V_per_m2": 2.72, "asymmetry": 0.8, "isotope": "105Pd", "quadrupole_coupling_size_MHz": 43.3, "highest_NQR_line_MHz": 11.8}, "Pd2": {"Vzz_1e21_V_per_m2": 0.86, "asymmetry": 0.6, "isotope": "105Pd", "quadrupole_coupling_size_MHz": 13.7, "highest_NQR_line_MHz": 3.88}, "Pd3": {"Vzz_1e21_V_per_m2": -2.75, "asymmetry": 0.65, "isotope": "105Pd", "quadrupole_coupling_size_MHz": 43.9, "highest_NQR_line_MHz": 12.3}, "In": {"Vzz_1e21_V_per_m2": -1.4, "asymmetry": 0.69, "Vzz_axis": "along b", "isotope": "115In", "quadrupole_coupling_size_MHz": 26.0, "highest_NQR_line_MHz": 4.17}}}, "structure": {"cell": {"a": 5.024, "b": 7.192, "c": 15.01}, "sites": [["Ca", "4g", 0, 0.2308, 0], ["Ca", "8l", 0, 0.2595, 0.3272], ["Pd", "2b", 0, 0.5, 0.5], ["Pd", "4i", 0, 0, 0.1692], ["Pd", "4j", 0.5, 0, 0.3455], ["In", "2c", 0.5, 0.5, 0]], "relaxed_in": "r²SCAN", "starting_structure": "a calculated one from the Alexandria database"}, "ground_state": {"method": "r²SCAN", "program": "our DFT code", "energy_above_hull_meV_per_atom": 77, "magnetic_order": "none"}, "notes_on_the_results": {"notes": ["At In, a coarser mesh of k-points changes the gradient by 9%.", "By Löwdin's projections, In's p orbital along the axis of Vzz holds 0.85 electrons, and the two across it 0.81 each on average. These counts move charge from anions to cations, so they compare only between sites with like neighbours, and to about 0.03 electron. In our tests an imbalance of under 0.2 electron followed the gradient poorly.", "The gradient at Pd1, Pd2 and Pd3 is what is left of large parts that cancel. In our repeats of gradients over 0.3 × 10²¹ V/m² that passed our other checks, our DFT code's and VASP's sizes differed by over a quarter at 3 of 36 sites of Pd and 12 of 55 of Pt.", "At Ca1, Ca2, Pd1, Pd2 and Pd3, a coarser mesh of k-points may change the gradient by up to a quarter, or by 0.04 × 10²¹ V/m² where it is small."]}, "run_times": {"this_property": ["Our DFT code, r²SCAN single point with electric field gradients (12 atoms, 648 k-points): 26 s on 16 vCPUs (Intel Xeon).", "Our DFT code, r²SCAN single point with electric field gradients (12 atoms, 320 k-points): 49 s on 4 vCPUs (Intel Xeon).", "Our DFT code, r²SCAN single point (12 atoms, 320 k-points): 65 s on 4 vCPUs (Intel Xeon).", "Together these used 15 vCPU-minutes."]}}